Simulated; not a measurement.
{"formula": "Sr6In5Al", "space_group": "Cmmm", "property": "optical response and colour of a metal", "method": {"name": "r²SCAN", "program": "dft", "known_error": "In our tests on 21 metals, its reflectance near 633 nm missed the measured one by 4 percentage points in the median, but by 19 to 28 in copper, TiN and AuAl₂, and in an earlier test by 38 in VN."}, "notes": ["The spectrum is that of independent particles, without local fields or spin–orbit coupling. The free electrons' damping isn't calculated, but taken as 0.1 eV. The transitions between bands are smeared by 0.1 eV, and their lifetimes, which would smooth peaks and dips, are left out.", "A reflectance is a flat surface's at normal incidence, and the colour is that of its mirror reflection in daylight. They and ε are means over polarisations. The film is free-standing and has that mean ε, and the sunlight is AM1.5G. The sphere is far smaller than the wavelength, and a value for a range is a mean over photon energy. The dip is the lowest clear local minimum from 390 to 750 nm, and its place is only rough.", "The lowest plasmon is taken as the first energy at which ε₁ rises through zero with an ε₂ under 2, or under 5 if that zero is sharp. The strongest peak of energy loss can lie far higher. Over 8 eV ε₁ often grazes zero, so the plasmon can be many eV wide, and another zero could have counted. Its energy hasn't been tested against measurement."], "structure": {"cell": {"a": 5.719, "b": 17.157, "c": 8.058}, "sites": [["Sr", "4k", 0, 0, 0.2531], ["Sr", "8n", 0, 0.3346, 0.2519], ["In", "2b", 0.5, 0, 0], ["In", "4i", 0, 0.1671, 0], ["In", "4j", 0, 0.1666, 0.5], ["Al", "2c", 0.5, 0, 0.5]], "relaxed_in": "r²SCAN", "starting_structure": "a calculated one from the Alexandria database"}, "values": {"unscreened_plasma_energy_of_free_electrons_eV": 5.43, "least_unscreened_plasma_energy_over_polarisations_eV": 5.28, "polarisation_of_plasmon_and_onset": "none, as they are those of the mean ε", "lowest_plasmon_eV": 10.05, "interband_onset_eV": null, "reflectance_percent": {"450 nm": 64, "550 nm": 54, "633 nm": 64, "650 nm": 65}, "permittivity_at_633_nm": {"ε1": -8.1, "ε2": 10}, "dip_in_reflectance": {"wavelength_nm": 570, "reflectance_percent": 52}, "interband_ε2": {"0.5 eV": 14, "0.75 eV": 13, "1 eV": 12, "1.25 eV": 18, "1.5 eV": 17, "2 eV": 9.1, "3 eV": 5.0, "5 eV": 4.8}, "plasmonic_quality_−ε1/ε2_at_633_nm": 0.81, "colour_CIELAB": {"L*": 80, "a*": 5, "b*": -6, "C*": 8}, "sunlight_absorbed_by_an_opaque_piece_percent": 34, "daylight_through_a_10_nm_film_percent": 36, "width_of_hyperbolic_range_eV": 0.0, "absorption_of_a_small_sphere_in_water_um2_per_um3": {"400 to 700 nm": 28, "700 to 1350 nm": 6.9}, "mean_interband_ε2_from_800_to_2500_nm": 15}, "ground_state": {"method": "r²SCAN", "program": "dft", "energy_above_hull_meV_per_atom": 50, "magnetic_order": "none"}, "notes_on_the_results": {"notes": ["The free electrons' plasma energy is 5.43 eV (5.5 along a, 5.5 along b and 5.3 along c). With the transitions between bands, the lowest plasmon lies at 10.05 eV, where the mean ε₁ rises through zero and ε₂, with the free electrons' part, is 0.32.", "Up to 8 eV, the mean ε₂ of the transitions between bands has local peaks of 19 at 1.4 eV and 5.1 at 5.1 eV. It is already over 1 at 0.3 eV, the lowest energy that is looked at, so no onset is given. A clear window, in which it stays under 1 just above the plasmon, is looked for only where the plasmon lies under 5 eV.", "Between 0.5 and 5 eV, a small sphere of it in water absorbs with its most prominent peak at 3.76 eV, where its cross-section for each volume is 100 μm² per μm³ and ε is −2.3 + 3.6i. The sphere's plasmon needs ε₁ near −3.5 and a small ε₂.", "The remaining notes are on the crystal's structure and ground state.", "The crystal's relaxation began in space group P2/m with 12 atoms in the primitive cell, and ended within 0.03 Å of the higher symmetry of space group Cmmm."]}, "run_times": {"this_property": ["r²SCAN single point with independent-particle optics (12 atoms, 160 k-points, 202 bands, k·p interpolation between the k-points): 75 s on 16 vCPUs (AMD EPYC)."]}}